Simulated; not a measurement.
{"formula": "Ni5Ge2", "space_group": "P6_3cm", "property": "relaxed structure and formation energy", "method": {"name": "r²SCAN", "program": "dft", "known_error": "On alloys and other crystals with few anions or none in our tests, it missed measured formation enthalpies by 0.05 eV per atom and volumes by 1.5% on average. Its competing phases and elements may have used one too. Put on one zero, their energies agreed within 0.13 meV per atom in nine of ten, but about one magnetic run in fifty ended in another state."}, "notes": ["A learned potential took the relaxation's first steps, and DFT finished it. No distortion of lower symmetry was looked for, except any that an order of spins or orbitals brings, so the crystal may be unstable against one.", "The hull is built from a list of measured and predicted phases of these elements, in the same method. Most of those were relaxed by a learned potential and then loosely by DFT, which in a few left the potential's cell as it was.", "In our tests the cohesive energies of 22 transition metals missed by 0.4 eV per atom on average, and a compound carries its elements' errors in proportion.", "The states at the Fermi level are averaged over about 0.1 eV.", "A label such as Ni1 counts that element's sites, in the structure's order.", "The formation energy is relative to ferromagnetic fcc Ni and diamond Ge.", "Our list of phases has no other structure of this formula, so none was compared."], "structure": {"cell": {"a": 6.738, "c": 12.265}, "sites": [["Ni", "2a", 0, 0, 0], ["Ni", "4b", "1/3", "2/3", 0.1438], ["Ni", "6c", 0.2741, 0, 0.173], ["Ni", "6c", 0.3081, 0, 0.3786], ["Ni", "6c", 0.3694, 0, 0.9769], ["Ni", "6c", 0.3724, 0, 0.7667], ["Ge", "2a", 0, 0, 0.2961], ["Ge", "4b", "1/3", "2/3", 0.3515], ["Ge", "6c", 0.3296, 0, 0.5717]], "relaxed_in": "r²SCAN", "before_relaxation": {"source": "a calculated one from the Materials Project", "space_group": "P6_3cm", "cell": {"a": 6.739, "c": 12.244}, "sites": [["Ni", "2a", 0, 0, 0], ["Ni", "4b", "1/3", "2/3", 0.1433], ["Ni", "6c", 0.276, 0, 0.1719], ["Ni", "6c", 0.3075, 0, 0.3775], ["Ni", "6c", 0.3697, 0, 0.9754], ["Ni", "6c", 0.3715, 0, 0.766], ["Ge", "2a", 0, 0, 0.2943], ["Ge", "4b", "1/3", "2/3", 0.3509], ["Ge", "6c", 0.3298, 0, 0.5709]]}}, "values": {"formation_energy_eV_per_atom": -0.237, "energy_above_hull_meV_per_atom": 15, "cohesive_energy_eV_per_atom": 4.67, "band_gap_eV": 0.0, "states_at_fermi_level_per_eV_per_atom": 0.59, "unenhanced_sommerfeld_coefficient_mJ_per_K2_per_mol_of_atoms": 1.4, "density_g_per_cm3": 9.06, "volume_Å3_per_atom": 11.48, "magnetic_order": "none", "dimensions_of_bonding": 3, "is_polar": true, "nearest_neighbours_Å": {"Ni–Ge": 2.31}, "neighbours": {"Ni1 and Ni6": "4 Ge at 2.37 to 2.54 Å and 9 Ni at 2.51 to 2.81 Å", "Ni2": "4 Ge (3 at 2.43 and 1 at 2.55 Å) and 9 Ni (3 at 2.50, 3 at 2.61 and 3 at 2.96 Å)", "Ni3": "3 Ge (1 at 2.39 and 2 at 2.41 Å) and 8 Ni at 2.49 to 2.81 Å", "Ni4": "4 Ge (1 at 2.31, 2 at 2.36 and 1 at 2.37 Å) and 8 Ni at 2.49 to 2.70 Å [anticuboctahedron]", "Ni5": "5 Ge (1 at 2.34, 2 at 2.63 and 2 at 2.64 Å) and 8 Ni (6 at 2.49 to 2.61 and 2 at 2.96 Å)", "Ge1 and Ge3": "10 Ni at 2.31 to 2.64 Å", "Ge2": "10 Ni at 2.36 to 2.63 Å"}, "shortest_distances_of_other_pairs_Å": {"Ge–Ge": 3.52}, "lowest_mixture_of_other_formulas": [{"formula": "Ni3Ge", "space_group": "Pm-3m", "share_of_atoms": 0.714, "formation_energy_eV_per_atom": -0.244, "structure_is_from": "the Materials Project"}, {"formula": "Ni5Ge3", "space_group": "C2/c", "share_of_atoms": 0.286, "formation_energy_eV_per_atom": -0.27, "structure_is_from": "the Materials Project"}], "energy_above_that_mixture_meV_per_atom": 15}, "notes_on_the_results": {"notes": ["The relaxed crystal is itself among the listed phases, one from the Materials Project, and the Materials Project or the COD lists a sample in its space group.", "No lower state came from starting with parallel or opposed spins."]}, "run_times": {"relaxation_and_ground_state": ["The learned potential PET-OMat, first guess at the structure, which DFT may not use (42 atoms): 10 s on 4 vCPUs (Intel Xeon).", "r²SCAN single point, 17 runs: from 21 s (42 atoms, 81 k-points, light settings) to 3.3 min (84 atoms, 54 k-points, spin-polarised, light settings) on 16 vCPUs (AMD EPYC), summing to 17 min.", "r²SCAN relaxation, 2 runs (42 atoms): 45 s (108 k-points, 5 steps) and 96 s (256 k-points, 4 steps) on 16 vCPUs (AMD EPYC).", "r²SCAN single point with band energies (42 atoms, 144 k-points, bands at 64 k-points): 98 s on 16 vCPUs (AMD EPYC).", "Together these used 5.7 vCPU-hours."]}}